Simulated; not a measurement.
{"formula": "LaFeNi2", "space_group": "P6_3/mmc", "property": "electric field gradients and quadrupole couplings", "method": {"name": "r²SCAN", "program": "our DFT code", "known_error": "In our tests on 74 crystals, none a known magnet or with a U, 83 quadrupole couplings lay typically 10% from the measured ones, but small ones can be far off, and in four salts with nearly degenerate d orbitals Fe's Mössbauer splittings were mostly 1.6 to 3 times too large."}, "notes": ["The gradients are for atoms at rest. Vzz is the tensor's principal value of largest size. A coupling is the size of eQVzz/h, for the isotope's tabulated quadrupole moment Q (Stone, IAEA, INDC(NDS)-0833, 2021).", "The gradient at Ni is less sure than the known error says. In our repeats of gradients over 0.3 × 10²¹ V/m² that passed our other checks, our DFT code's and VASP's sizes differed by over a quarter at 17 of 48 sites of Ni and 12 of 44 of Ir, against 4% of all others.", "The gradients are those of the magnetic state, whose order, uneven filling of the orbitals or slight distortion can give a site a gradient or an asymmetry that the structure's symmetry forbids. Where it makes a site's atoms differ, the largest is given. An NQR line leaves out the hyperfine field of that order, which would split it.", "The remaining notes are on the crystal's structure and ground state.", "r²SCAN puts the magnetic metals Cr, Fe and Co too low in energy beside many of their compounds, so one that has been made can seem unstable, most of all where that element is among its competing phases.", "r²SCAN can give a metal moments that are too large, or that the real one lacks, and can choose the wrong order."], "caution": "Some of these results are doubtful; see the notes after them.", "structure": {"cell": {"a": 4.11, "c": 9.78}, "sites": [["La", "2c", "1/3", "2/3", 0.25], ["Fe", "2a", 0, 0, 0], ["Ni", "4f", "1/3", "2/3", 0.5387]], "relaxed_in": "r²SCAN", "starting_structure": "a calculated one from the Alexandria database"}, "values": {"sites": {"La": {"Vzz_1e21_V_per_m2": -11.6, "asymmetry": 0.0, "Vzz_axis": "along c (towards a neighbouring Ni)", "isotope": "139La", "quadrupole_coupling_size_MHz": 57.6, "highest_NQR_line_MHz": 12.4}, "Fe": {"Vzz_1e21_V_per_m2": 7.58, "asymmetry": 0.0}, "Ni": {"Vzz_1e21_V_per_m2": 5.34, "asymmetry": 0.0, "isotope": "61Ni", "quadrupole_coupling_size_MHz": 20.9, "highest_NQR_line_MHz": 10.5}}}, "ground_state": {"method": "r²SCAN", "program": "our DFT code", "energy_above_hull_meV_per_atom": 43, "magnetic_order": "antiferromagnetic"}, "notes_on_the_results": {"notes": ["At Fe and Ni, a coarser mesh of k-points may change the gradient by up to a quarter, or by 0.04 × 10²¹ V/m² where it is small."]}, "run_times": {"this_property": ["Our DFT code, r²SCAN single point with electric field gradients, 2 runs (8 atoms, spin-polarised): 41 s (1,792 k-points) and 2.0 min (3,600 k-points) on 16 vCPUs (Intel Xeon)."]}}